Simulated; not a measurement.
{"formula": "Dy3CuGeSe7", "space_group": "P6_3", "property": "point defect", "of": {"defect": "Cu vacancy"}, "method": {"name": "DD-RSH-CAM supercell at one k-point, with the atoms held where r²SCAN left them after a search in PBEsol, and corrected for its size", "program": "VASP 6.6.1, with our DFT code for the band gap and the permittivities, and pydefect 0.10.1 for the correction"}, "notes": ["Charges from +1 to −1 were calculated, in a supercell of 48 atoms whose images lie 10.2 Å apart. There, at one mean-value k-point, away from Γ, VASP relaxed nine defect structures with PBEsol, and then, with r²SCAN, the best at each charge that the defect held. A relaxation stops, often at its first step in the second functional, once it is predicted to gain under 4 meV more in the first or 8 meV in the second, and that gain is counted. One that runs out of steps may have up to 50 meV left. The size correction (after Kumagai and Oba) uses a static permittivity of 16.3 to 16.6 by axis.", "The remaining notes are on the crystal's structure and ground state.", "Dy is calculated as trivalent, with its 4f electrons held in the core, so their moment and levels are left out. Its PAW file is pslibrary's, regenerated with an added f projector that was set by agreement with VASP.", "r²SCAN puts Cu's and Ag's filled d levels too high, so such a compound's gap is typically 0.6 to 1.1 eV too narrow, and can close."], "caution": "Some of these results are doubtful; see the notes after them.", "values": {"host_band_gap_eV": 2.28, "stable_charges": [1, 0, -1], "further_charges_may_be_stable": true, "transition_levels": [{"charges": "+1/0", "above_valence_band_eV": 0.39, "below_conduction_band_eV": 1.89}, {"charges": "0/-1", "above_valence_band_eV": 0.39, "below_conduction_band_eV": 1.89}]}, "structure": {"cell": {"a": 10.234, "c": 6.168}, "sites": [["Dy", "6c", 0.1411, 0.3574, 0], ["Cu", "2a", 0, 0, 0.4271], ["Ge", "2b", "1/3", "2/3", 0.5832], ["Se", "2b", "1/3", "2/3", 0.2031], ["Se", "6c", 0.0931, 0.5719, 0.746], ["Se", "6c", 0.107, 0.262, 0.4485]], "relaxed_in": "r²SCAN", "starting_structure": "a measured one from the Crystallography Open Database"}, "ground_state": {"method": "r²SCAN", "program": "our DFT code", "energy_above_hull_meV_per_atom": 7, "magnetic_order_without_4f_moments": "none"}, "notes_on_the_results": {"notes": ["VASP then ran DD-RSH-CAM on four of the defect's structures and on the perfect cell, with the atoms held. Those are the states that were stable in r²SCAN or might become so, and the hybrid hasn't tested any other charge. The valence-band top is the perfect cell's highest level, moved by r²SCAN's step from its k-point to the true top, and the gap of 2.3 eV is DD-RSH-CAM's by our DFT code. The 4f electrons of Dy are held in the core, so any band edge, level or trapping that they would bring is left out. DD-RSH-CAM's share of exact exchange falls from 100% at short range to 12% at long range, which is the inverse of the crystal's electronic permittivity, and is half way between at 0.4 Å. In our tests DD-RSH-CAM gives Cu₂O its measured gap, but makes those of CuCl, CuBr and CuI 0.5 to 0.8 eV too wide.", "As the Fermi level rises through the gap, the defect's charge goes from +1 to 0, then −1. (+1/0) lies 0.39 eV above the valence-band top and 1.89 eV below the conduction-band bottom. (0/−1) lies 0.39 eV above the valence-band top and 1.89 eV below the conduction-band bottom.", "Counting from the valence-band top, the study from r²SCAN's energies, in HSE06's gap of 2.0 eV, has (0/−1) at 0.23 eV. That puts (0/−1) 1.81 eV below HSE06's conduction-band bottom. That study's energy at a charge of 0 isn't plain r²SCAN's, whose self-interaction tends to spread a carrier. The trapped hole's energy is taken from its orbital, as calculated in the same structure without that carrier.", "At a charge of −1, its 3 nearest Se (at first 2.34 Å away) move about 0.05 Å inwards. At a charge of 0, with one unpaired electron and 46% of the atoms' spin on one Se, its 3 nearest Se (at first 2.34 Å away) move about 0.1 Å inwards. At a charge of +1, its 3 nearest Se (at first 2.34 Å away) move by up to 0.2 Å outwards and 0.8 Å inwards, and two Se have formed a bond of 2.44 Å.", "No starting structure put a second hole into the first one's distortion, so a state with two may lie lower than any here, which would deepen its level or add one.", "The charge 0 is stable by only 0.01 eV, which is within this method's error, so it may not be stable at all."], "on_the_method": {"known_error": "This sort of defect wasn't checked systematically, but donors' levels deeper than 0.1 eV were 0.4 eV from measured ones on average, and anion vacancies' 0.2 eV."}}, "run_times": {"this_property": ["Our DFT code, r²SCAN DFPT permittivity and Born charges with their ground state (24 atoms, 45 k-points, 288-point k-mesh for the field's response in a reduced basis): 21 min on 16 vCPUs (AMD EPYC).", "Our DFT code, RPA@r²SCAN dielectric matrix at one q-point with its ground state (24 atoms, 2 k-points, 2,334 empty bands, 100 eV screening cutoff): 2.2 min on 16 vCPUs (AMD EPYC).", "Our DFT code, DD-RSH-CAM single point (24 atoms, 45 k-points): 5.0 min on 32 vCPUs (Intel Xeon).", "Our DFT code, DD-RSH-CAM's screened stand-in single point with band energies (24 atoms, 45 k-points, bands at 2 k-points): 6.5 min on 32 vCPUs (AMD EPYC).", "Our DFT code, r²SCAN single point (24 atoms, 36 k-points): 47 s on 4 vCPUs (AMD EPYC).", "Our DFT code, HSE06 single point with band energies (24 atoms, 45 k-points, bands at 2 k-points): 5.0 min on 32 vCPUs (AMD EPYC).", "Our DFT code, r²SCAN single point with band energies (24 atoms, 45 k-points, bands at 4 k-points): 56 s on 4 vCPUs (AMD EPYC).", "Our DFT code, r²SCAN DFPT Γ-point phonons, permittivity and Born charges with their ground state (24 atoms, 45 k-points, 288-point k-mesh for the field's response in a reduced basis): 59 min on 16 vCPUs (AMD EPYC).", "pydefect, finite-size charge corrections, 17 runs: 2 to 4 s each on 4 vCPUs, summing to 48 s.", "Its runs, timed or not, include those on the perfect crystal, and the semilocal search for the defect's structures."]}}